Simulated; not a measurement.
{"formula": "HfO2", "space_group": "Pmn2_1", "property": "spin–orbit splittings at the band edges", "method": {"name": "r²SCAN with spin–orbit coupling", "program": "dft", "known_error": "In our tests on 11 semiconductors with no atom heavier than tellurium, r²SCAN's split-off energies were typically 5% under the measured ones (in Carrier and Wei, arXiv:cond-mat/0403409), while its gaps are usually too narrow, and its spin splittings have had only one test against measurement (Sakano et al., arXiv:1205.3005)."}, "notes": ["The bands, and so the gap, were made self-consistent with spin–orbit coupling, with no atom moved.", "Coordinates of k are in the reciprocal axes of the conventional cell.", "The remaining notes are on the crystal's structure and ground state.", "The gap in r²SCAN is typically 20 to 30% too narrow, by our tests."], "structure": {"cell": {"a": 3.423, "b": 5.161, "c": 3.785}, "sites": [["Hf", "2a", 0, 0.238, 0], ["O", "2a", 0, 0.0554, 0.4931], ["O", "2a", 0, 0.569, 0.3456]], "relaxed_in": "r²SCAN", "starting_structure": "a calculated one from the Open Quantum Materials Database"}, "values": {"r²SCAN_gap_without_the_coupling_eV": 4.34, "r²SCAN_gap_with_the_coupling_eV": 4.29, "valence_top_at": "zone-boundary point k = (0, 0.5, 0)", "conduction_bottom_at": "near k = (0.31, 0.25, 0)", "valence_spin_splitting_meV": 0, "valence_spin_splitting_coefficient_α_eV_Å": "under 0.05", "conduction_spin_splitting_meV": 150}, "measured": ["Measured on HfO2 (amorphous): band gap 5.7 eV (electron energy loss spectroscopy).", "Measured on HfO2 (monoclinic, P21/c): band gap 5.7 eV."], "ground_state": {"method": "r²SCAN", "program": "dft", "energy_above_hull_meV_per_atom": 41, "magnetic_order": "none"}, "notes_on_the_results": {"notes": ["Without the coupling, neither edge is a threefold level that lies clear of the other bands, so no split-off energy is given.", "Spins at the valence edge: the band's two branches lie within 1 meV of each other. Near the zone-boundary point k = (0, 0.5, 0) they have no splitting that is linear in k, or one with a coefficient under 0.05 eV Å. The fit gives about 0.044, which is too small to be resolved here.", "Spins at the conduction edge: the band's two branches lie 147 meV apart. The edge is a valley away from the k-points at which time reversal makes them meet, so it has no linear coefficient.", "The remaining notes are on the crystal's structure and ground state.", "The crystal lies 41 meV per atom above another structure of this formula, a measured one (COD 1528988) in space group P2_1/c."]}, "run_times": {"this_property": ["r²SCAN+SOC single point with band energies (6 atoms, 144 k-points, with a search for the band edges over many further k-points): 11 s on 16 vCPUs (Intel Xeon)."]}}